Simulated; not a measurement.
{"formula": "As3Se4", "space_group": "C2/m", "property": "orbital make-up of the electronic states", "method": {"name": "r²SCAN+rVV10, with Löwdin's projections of the states", "program": "our DFT code", "known_error": "In our tests on 61 crystals, our DFT code and VASP agreed within 0.05 eV on a centre and 1 point on a share nine times in ten, but another choice of orbitals often changes a share by 10 to 60% of itself, and typically moves a centre by 0.1 eV, or by 0.3 for an early metal's d and 0.7 for a metal's p."}, "notes": ["Our DFT code projects the states on free atoms' orbitals, made orthogonal by Löwdin's method, and our own script averages over energy, so counts and shares are approximate.", "A shell's centre is the mean energy of the middle 80% of its filled states, over all its element's atoms, and its marks are the means around their 10% and 90% points. Its count includes its share of the bonds, so a formally empty shell has one too.", "Energies are from the Fermi level, and states are counted down to −17 eV. A shell may have gaps between its marks, so its centre is a mean and needn't be a level. Weight in a distant band can pull a mark far out, and the centre too.", "Densities of states are of both spins, and are converged to about 5%, except beside narrow peaks and in dips. Those at the Fermi level are averaged over about 0.1 eV, so beside a steep edge they take in its tail.", "The rest of the states lies in shells that aren't named, such as most elements' outer s, or in no orbital, as between the atoms.", "These states are calculated without spin–orbit coupling, which would split Se 4p."], "values": {"filled_shells": {"As 4s": {"electrons_per_atom": 1.9, "centre_eV": -10.99, "lower_mark_eV": -15.2, "upper_mark_eV": -3.2}, "As 4p": {"electrons_per_atom": 2.8, "centre_eV": null, "lower_mark_eV": null, "upper_mark_eV": -1.6}, "Se 4p": {"electrons_per_atom": 4.2, "centre_eV": -3.76, "lower_mark_eV": -7.7, "upper_mark_eV": -1.5}}, "states_at_the_fermi_level_per_eV_per_atom": 0.23, "mean_states_per_eV_per_atom_in_ranges_from_the_fermi_level": {"−1.5 to 0 eV": 0.27, "−0.3 to 0 eV": 0.3, "0 to 0.3 eV": 0.23, "0 to 1.5 eV": 0.5}, "shares_at_the_fermi_level_percent": {"As 4p": 61, "Se 4p": 29, "As 4s": 2, "the rest": 8}, "states_at_the_fermi_level_per_eV_per_atom_of_its_element": {"As 4s": 0.01, "As 4p": 0.33, "Se 4p": 0.12}}, "structure": {"cell": {"a": 6.785, "b": 3.861, "c": 12.479, "beta": 97.83}, "sites": [["As", "2a", 0, 0, 0], ["As", "4i", 0.3841, 0, 0.2725], ["Se", "4i", 0.1199, 0, 0.3816], ["Se", "4i", 0.2927, 0, 0.8741]], "relaxed_in": "r²SCAN+rVV10", "starting_structure": "a calculated one from the Alexandria database"}, "ground_state": {"method": "r²SCAN+rVV10", "program": "our DFT code", "energy_above_hull_meV_per_atom": 123, "magnetic_order": "none"}, "notes_on_the_results": {"notes": ["Part of As 4p lies far down, among the s bands, which pull its lower mark down to −11.2 eV, and can pull its centre too, which comes out at −4.78 eV, so neither is given as a value.", "Within 1.5 eV of the Fermi level the density of states, per eV and atom and averaged over about 0.1 eV, is highest (0.73) at the lower end of that range. Within 1.5 eV of the Fermi level it is lowest (0.006) at −0.80 eV."]}, "run_times": {"this_property": ["Our DFT code, r²SCAN+rVV10 single point with density of states (7 atoms, 363 k-points, 2,400-point k-mesh for the density of states): 31 s on 16 vCPUs (AMD EPYC)."]}}